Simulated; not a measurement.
{"formula": "TiC", "space_group": "Fm-3m", "property": "pair of antisites", "of": {"defect": "C and Ti on each other's sites", "ends_as": "another defect, in which an exchanged atom lies far from the site that it was given", "charge": 0}, "method": {"name": "r²SCAN supercell, relaxed in a fixed cell", "program": "dft", "known_error": "It wasn't checked against measurement; in seven tests a larger cell changed it by up to 0.34 eV, and may change it by more where the two atoms aren't neighbours or leave their sites."}, "notes": ["Two nearby atoms of unlike elements, from among C and Ti, were exchanged in a supercell of 72 atoms that repeats every 9.7 Å, and all atoms were relaxed in the fixed cell."], "caution": "Some of these results are doubtful; see the notes after them.", "values": {"energy_to_exchange_two_nearby_atoms_eV": 13.93}, "structure": {"cell": {"a": 4.328}, "sites": [["Ti", "4a", 0, 0, 0], ["C", "4b", 0.5, 0.5, 0.5]], "relaxed_in": "r²SCAN", "starting_structure": "a measured one from the Crystallography Open Database"}, "ground_state": {"method": "r²SCAN", "program": "dft", "energy_above_hull_meV_per_atom": 0, "magnetic_order": "none"}, "notes_on_the_results": {"notes": ["The cheapest pair that stays exchanged is C–Ti (3.75 Å), whose exchange takes 13.93 eV.", "The exchanged C ends 1.2 Å from the site that it was given, so the energy is that of what the swap turns into, and not of a plain pair of antisites. The distances that shorten by 0.4 Å or more, to under 3.6 Å, are 1 Ti–Ti from 3.75 to 2.90 Å, 2 C–Ti from 3.06 to 2.21 Å, 1 C–Ti from 3.06 to 2.31 Å, 3 C–C from 2.16 to 1.51 Å, 3 C–Ti from 3.06 to 2.45 Å, 1 C–Ti from 3.75 to 2.42 Å and 4 more, which may include new bonds. Besides, 1 C and 1 Ti move by 0.9 to 1.2 Å.", "The exchanged atoms' moments: Ti +0.4 μB, against +0.0 on its own site. Each is counted in a sphere whose size follows the atom's shortest bond, so part of a change can come from that. It has a moment of 0.88 μB.", "A learned potential (PET-OMat) gave DFT its first guess. It also pushed the atoms around this pair to look for other minima, and the lowest that it reached in that way led DFT to a higher form. Also relaxed: C–Ti (3.75 Å) from a pushed guess, 0.05 eV higher. C–Ti (2.16 Å) doesn't count, since on relaxing one of the two atoms goes back to its own site. The relaxation kept any symmetry that the pair has, which may be all that stops its atoms from going back."]}, "run_times": {"this_property": ["The learned potential PET-OMat, relaxations of a supercell with an antisite pair, 2 runs (72 atoms, 1 defect position): 18 to 48 s each on 16 vCPUs (Intel Xeon).", "r²SCAN relaxation in a fixed cell, 5 runs (72 atoms, 3×3×3 k-mesh): from 9.0 min (4 steps) to 40 min (spin-polarised, 6 steps) on 16 vCPUs, summing to 1.8 h.", "r²SCAN single point, 5 runs (72 atoms): from 5.6 min (3×3×3 k-mesh, spin-polarised) to 15 min (6×6×6 k-mesh) on 16 vCPUs (Intel Xeon), summing to 45 min.", "r²SCAN single point, 2 runs (2 atoms): 9 s (972 k-points) and 46 s (7,776 k-points) on 4 vCPUs (Intel Xeon).", "r²SCAN single point (72 atoms, 6×6×6 k-mesh, spin-polarised): 32 min on 32 vCPUs (Intel Xeon).", "Together these used 58 vCPU-hours.", "Its runs, timed or not, include those on the perfect crystal."]}}